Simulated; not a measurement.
{"material": "amorphous Zr₀.₈Si₀.₂O₂ on Si", "family": "amorphous insulators on silicon, germanium and other cubic channels", "design": {"channel": "Si", "host": "Zr", "guest": "Si", "share": 0.2, "nitrogen": 0}, "what": "one periodic stack of amorphous Zr₀.₈Si₀.₂O₂ and Si(001), with two interfaces", "formula": "Zr32O96Si96", "method": "A stack is periodic, with two abrupt interfaces on Si(001), and has no native oxide, interlayer, hydrogen or fixed charge. The insulator has just enough extra anions to take the electrons of the faces' cut bonds. The insulator was melted and quenched between the faces by the learned potential PET-MAD, with every mass set to 25 u, under restraints that keep the channel whole, its back bonds free of anions, the anions apart and the film unpolarised. Then r²SCAN relaxed it for up to about eight steps at one k-point, with the channel's inner planes held, and lined up the two sides by the potentials at their atoms. The insulator's edges are medians over 6 cells of the glass alone, which PET-MAD quenched and r²SCAN relaxed. They are from PBE0 with 1/ε∞ of exact exchange, in one snapshot of PET-MAD's zero-point and 300 K vibrations. The channel's edges are HSE06's at r²SCAN's lattice, with the valence edge raised as spin–orbit coupling raises r²SCAN's. The code is our DFT code, but for the channel's lattice and spin–orbit shift and the glass's ε∞, which are VASP's.", "check_against_measurements": {"summary": "This method failed its check, against internal photoemission from one group on 12 channels and photoemission from seven groups on silicon. Between channels, a change in the insulator's conduction edge over the channel's valence edge was 0.68 eV off (root mean square), where 0.5 was allowed and predicting no change gives 0.70. A change of insulator was 0.69 eV off for electrons, against 0.64, and 0.87 for holes, against 0.92. Without silica, both were about twice as far off as predicting no change. Against internal photoemission, the conduction edges of insulators other than silica lay 0.5 eV too low on silicon, on average, and 0.5 eV too high on germanium. Barriers for holes were 0.7 eV too high on average, and Al₂O₃'s and HfO₂'s on silicon 0.9 to 2.3 eV too high. Nine of the alloy channels weren't compared, SiGe among them. The channel's gap, which the barrier for electrons subtracts, is unchecked, as are the density, the permittivity and the bonds.", "properties": {}}, "caveats": ["The potential feels no long-range field, and it sets where the ions near the interface end up, and so the interface's dipole. Melting eight pairs again in r²SCAN moved their mean barriers by up to 0.7 eV, and the standard errors leave that out.", "A stack has a gap if r²SCAN gives it over 0.3 eV at its one k-point. The others are averaged in, and the mean is unsound if they are the majority.", "By our own rule, a cell is partly crystallised if its cations' strongest Bragg peak is over half a perfect crystal's. Glassy ones have 0.15 to 0.4 of it, and some lie between.", "The hybrid's gaps of these glasses can miss those of real films by about 2 eV either way. Silica's is 9.9 eV against a measured 8.9 (Afanas'ev and Stesmans, 2000)."], "why_null": "On silicon, melts by this potential put the conduction edges of Al₂O₃, AlN and ZrO₂ 0.9 to 1.7 eV below those from internal photoemission, so such melts' barriers are left null where the cations are mostly Al or mostly Zr.", "against_photoemission": "This very pair wasn't compared. In the check's ZrO₂ on Si, the insulator's conduction edge over the channel's valence edge is 0.57 eV below the median of 3 series of measurements (whose values span 1.0 eV), and the barrier for holes is 0.30 eV above the median of 3 series of measurements (whose values span 0.6 eV). This design may miss by another amount.", "this_stack": {"electron_barrier_ev": null, "hole_barrier_ev": null, "r2scan_gap_at_one_k_point_ev": 1.198}, "mean_of_all_stacks": {"electron_barrier_ev": null, "hole_barrier_ev": null, "percent_with_a_gap": 100.0}, "partly_crystallised": false, "strongest_bragg_peak_of_the_cations": 0.279, "mean_atom_of_the_channel_faces": {"bonds_to_insulator_anions": 2.0, "bonds_to_insulator_cations": 0.0, "bonds_along_the_face": 0.0, "share_with_under_four_bonds": 0.0}, "largest_force_left_ev_angstrom": 0.109, "quench_ps": 13.8, "structure_from_learned_potential": {"lattice_angstrom": [[10.88, 0.0, 0.0], [0.0, 10.88, 0.0], [0.0, 0.0, 32.344]], "sites_fractional": [["Si", 0.0297, 0.0226, 0.4191], ["Si", 0.2352, 0.2255, 0.4186], ["Si", 0.9823, 0.4655, 0.4255], ["Si", 0.2696, 0.7664, 0.4191], ["Si", 0.4753, 0.9716, 0.4238], ["Si", 0.7654, 0.2676, 0.4244], ["Si", 0.5222, 0.5154, 0.4178], ["Si", 0.7225, 0.723, 0.4221], ["Si", 0.124, 0.3713, 0.3795], ["Si", 0.3795, 0.1185, 0.3791], ["Si", 0.129, 0.8752, 0.3776], ["Si", 0.3771, 0.6245, 0.3778], ["Si", 0.631, 0.3723, 0.3783], ["Si", 0.8738, 0.1249, 0.3812], ["Si", 0.6223, 0.8709, 0.3805], ["Si", 0.8781, 0.6194, 0.3834], ["Si", 0.9978, 0.2482, 0.3369], ["Si", 0.2519, 0.0003, 0.3356], ["Si", 0.998, 0.7475, 0.3385], ["Si", 0.2484, 0.4989, 0.3374], ["Si", 0.5013, 0.2489, 0.3374], ["Si", 0.749, 0.9989, 0.3386], ["Si", 0.5001, 0.7504, 0.3359], ["Si", 0.754, 0.5014, 0.3371], ["Si", 0.125, 0.125, 0.2943], ["Si", 0.375, 0.375, 0.2943], ["Si", 0.125, 0.625, 0.2943], ["Si", 0.375, 0.875, 0.2943], ["Si", 0.625, 0.125, 0.2943], ["Si", 0.875, 0.375, 0.2943], ["Si", 0.625, 0.625, 0.2943], ["Si", 0.875, 0.875, 0.2943], ["Si", 0.0, 0.0, 0.2523], ["Si", 0.25, 0.25, 0.2523], ["Si", 0.0, 0.5, 0.2523], ["Si", 0.25, 0.75, 0.2523], ["Si", 0.5, 0.0, 0.2523], ["Si", 0.75, 0.25, 0.2523], ["Si", 0.5, 0.5, 0.2523], ["Si", 0.75, 0.75, 0.2523], ["Si", 0.125, 0.375, 0.2102], ["Si", 0.375, 0.125, 0.2102], ["Si", 0.125, 0.875, 0.2102], ["Si", 0.375, 0.625, 0.2102], ["Si", 0.625, 0.375, 0.2102], ["Si", 0.875, 0.125, 0.2102], ["Si", 0.625, 0.875, 0.2102], ["Si", 0.875, 0.625, 0.2102], ["Si", 0.0, 0.25, 0.1682], ["Si", 0.25, 0.0, 0.1682], ["Si", 0.0, 0.75, 0.1682], ["Si", 0.25, 0.5, 0.1682], ["Si", 0.5, 0.25, 0.1682], ["Si", 0.75, 0.0, 0.1682], ["Si", 0.5, 0.75, 0.1682], ["Si", 0.75, 0.5, 0.1682], ["Si", 0.125, 0.125, 0.1261], ["Si", 0.375, 0.375, 0.1261], ["Si", 0.125, 0.625, 0.1261], ["Si", 0.375, 0.875, 0.1261], ["Si", 0.625, 0.125, 0.1261], ["Si", 0.875, 0.375, 0.1261], ["Si", 0.625, 0.625, 0.1261], ["Si", 0.875, 0.875, 0.1261], ["Si", 0.0013, 0.9963, 0.0838], ["Si", 0.2522, 0.2533, 0.0857], ["Si", 0.9984, 0.5003, 0.085], ["Si", 0.2524, 0.7548, 0.0835], ["Si", 0.5039, 0.9954, 0.0827], ["Si", 0.7491, 0.2518, 0.0831], ["Si", 0.5, 0.4993, 0.0831], ["Si", 0.7502, 0.7538, 0.0829], ["Si", 0.1332, 0.3845, 0.0446], ["Si", 0.3785, 0.1301, 0.0449], ["Si", 0.1347, 0.8838, 0.0399], ["Si", 0.3822, 0.634, 0.042], ["Si", 0.6278, 0.3797, 0.0393], ["Si", 0.8739, 0.1201, 0.043], ["Si", 0.6353, 0.88, 0.0368], ["Si", 0.8761, 0.6252, 0.0427], ["Si", 0.0203, 0.2363, 0.0095], ["Si", 0.2348, 0.044, 0.9992], ["Si", 0.0205, 0.7363, 0.0041], ["Si", 0.2318, 0.5362, 0.0024], ["Si", 0.5178, 0.2315, 0.0011], ["Si", 0.7373, 0.0334, 0.9918], ["Si", 0.5275, 0.7315, 0.9979], ["Si", 0.7356, 0.524, 0.9975], ["O", 0.0262, 0.5223, 0.6936], ["O", 0.8869, 0.1667, 0.6032], ["O", 0.6612, 0.5785, 0.755], ["O", 0.4709, 0.7865, 0.9557], ["O", 0.9356, 0.5815, 0.6267], ["O", 0.3672, 0.2698, 0.6952], ["Si", 0.6245, 0.651, 0.5938], ["O", 0.4429, 0.0664, 0.6621], ["O", 0.8365, 0.2806, 0.9029], ["O", 0.4015, 0.6885, 0.869], ["O", 0.9761, 0.9943, 0.8888], ["Zr", 0.7206, 0.4337, 0.7858], ["O", 0.6993, 0.2184, 0.4666], ["O", 0.3097, 0.7418, 0.7394], ["O", 0.8126, 0.2913, 0.7565], ["O", 0.5156, 0.7632, 0.5906], ["O", 0.812, 0.0312, 0.7593], ["O", 0.7495, 0.9618, 0.848], ["O", 0.5977, 0.0485, 0.575], ["Zr", 0.684, 0.1878, 0.7242], ["O", 0.1173, 0.7681, 0.6089], ["Zr", 0.6189, 0.6749, 0.7006], ["O", 0.7803, 0.0128, 0.9433], ["O", 0.4096, 0.2031, 0.8436], ["O", 0.5075, 0.8224, 0.6746], ["O", 0.858, 0.1366, 0.6941], ["O", 0.0573, 0.3162, 0.7981], ["O", 0.4498, 0.5689, 0.7058], ["O", 0.7924, 0.4767, 0.9532], ["O", 0.9431, 0.3036, 0.9737], ["Si", 0.5563, 0.1562, 0.842], ["O", 0.0726, 0.6682, 0.7658], ["Zr", 0.4249, 0.4154, 0.5736], ["O", 0.5243, 0.8131, 0.7608], ["Zr", 0.5194, 0.9394, 0.6209], ["Si", 0.0376, 0.0176, 0.8432], ["O", 0.3109, 0.5324, 0.6014], ["Zr", 0.7979, 0.0185, 0.5897], ["O", 0.5913, 0.0297, 0.7328], ["O", 0.2833, 0.4875, 0.9584], ["Zr", 0.1492, 0.9281, 0.646], ["Zr", 0.13, 0.5312, 0.6282], ["O", 0.2403, 0.2655, 0.8992], ["O", 0.2747, 0.7175, 0.5365], ["Zr", 0.9511, 0.1703, 0.7654], ["O", 0.9116, 0.8914, 0.5648], ["Zr", 0.0719, 0.4552, 0.7523], ["O", 0.2345, 0.9311, 0.7009], ["Zr", 0.2188, 0.2872, 0.8284], ["O", 0.338, 0.0501, 0.7588], ["Zr", 0.4152, 0.4065, 0.7458], ["O", 0.6253, 0.1322, 0.9897], ["Zr", 0.9767, 0.2378, 0.6518], ["O", 0.8533, 0.3763, 0.6644], ["O", 0.4499, 0.2578, 0.9572], ["O", 0.4798, 0.2801, 0.5203], ["Zr", 0.386, 0.1458, 0.9141], ["O", 0.0113, 0.4493, 0.9155], ["O", 0.5351, 0.0322, 0.8137], ["O", 0.4665, 0.4443, 0.4579], ["O", 0.6025, 0.243, 0.6728], ["O", 0.3049, 0.0353, 0.955], ["O", 0.8987, 0.5092, 0.7707], ["Zr", 0.4347, 0.9249, 0.7204], ["O", 0.2048, 0.6968, 0.4566], ["Si", 0.8921, 0.3789, 0.9343], ["O", 0.1374, 0.116, 0.6594], ["Zr", 0.8849, 0.6888, 0.7487], ["Zr", 0.2157, 0.149, 0.7172], ["O", 0.4, 0.9677, 0.8815], ["O", 0.9494, 0.7989, 0.9657], ["O", 0.6916, 0.773, 0.9062], ["Zr", 0.8438, 0.9468, 0.693], ["O", 0.1214, 0.1404, 0.9903], ["O", 0.6326, 0.6197, 0.6425], ["Zr", 0.4291, 0.6977, 0.8065], ["O", 0.586, 0.7755, 0.8333], ["O", 0.055, 0.9004, 0.8138], ["O", 0.9823, 0.9662, 0.4627], ["O", 0.5825, 0.1306, 0.8912], ["Zr", 0.3428, 0.005, 0.8211], ["O", 0.3107, 0.4432, 0.5206], ["Zr", 0.6095, 0.1215, 0.5092], ["O", 0.7233, 0.5077, 0.8415], ["Zr", 0.3136, 0.7292, 0.5923], ["O", 0.7562, 0.694, 0.5755], ["O", 0.9384, 0.1237, 0.8281], ["O", 0.103, 0.3583, 0.6309], ["O", 0.7678, 0.0267, 0.5219], ["O", 0.5627, 0.5307, 0.5712], ["O", 0.0657, 0.2779, 0.7193], ["Si", 0.8926, 0.5161, 0.6695], ["O", 0.4333, 0.2799, 0.615], ["Si", 0.388, 0.3574, 0.4883], ["O", 0.3206, 0.909, 0.6133], ["O", 0.5214, 0.0232, 0.4692], ["Si", 0.4615, 0.2182, 0.6595], ["O", 0.8059, 0.7671, 0.7977], ["O", 0.6291, 0.6247, 0.9862], ["O", 0.7083, 0.9506, 0.6416], ["Zr", 0.7895, 0.1203, 0.8763], ["O", 0.8717, 0.3678, 0.4366], ["O", 0.6823, 0.2234, 0.8289], ["Zr", 0.1369, 0.8424, 0.7601], ["O", 0.1313, 0.1257, 0.4328], ["O", 0.7651, 0.7884, 0.4649], ["O", 0.2176, 0.457, 0.849], ["Si", 0.3091, 0.6265, 0.7074], ["Zr", 0.1886, 0.4391, 0.9088], ["O", 0.2945, 0.8374, 0.8081], ["O", 0.7383, 0.8151, 0.7226], ["O", 0.0911, 0.0544, 0.7517], ["Zr", 0.6813, 0.9152, 0.7875], ["Zr", 0.95, 0.7072, 0.5781], ["O", 0.621, 0.6176, 0.4349], ["O", 0.0809, 0.5646, 0.5666], ["O", 0.2469, 0.6588, 0.6639], ["O", 0.2439, 0.5073, 0.7298], ["O", 0.1224, 0.6337, 0.9888], ["Zr", 0.503, 0.8116, 0.8954], ["O", 0.9115, 0.7216, 0.877], ["O", 0.4285, 0.5198, 0.7933], ["O", 0.2997, 0.2693, 0.4619], ["O", 0.8076, 0.6105, 0.6948], ["O", 0.9599, 0.9427, 0.6447], ["Zr", 0.1438, 0.6083, 0.5072], ["Zr", 0.8683, 0.8532, 0.9149], ["O", 0.2841, 0.293, 0.7703], ["O", 0.9878, 0.7234, 0.5156], ["O", 0.1761, 0.0902, 0.8412], ["O", 0.049, 0.4978, 0.4685], ["Zr", 0.752, 0.6838, 0.8517], ["Zr", 0.8786, 0.8791, 0.5009], ["O", 0.5781, 0.322, 0.756], ["O", 0.9812, 0.8402, 0.7216], ["O", 0.3708, 0.8688, 0.4351]]}, "structure_after_r2scan": {"lattice_angstrom": [[10.88, 0.0, 0.0], [0.0, 10.88, 0.0], [0.0, 0.0, 32.344]], "sites_fractional": [["Si", 0.0276, 0.0238, 0.4181], ["Si", 0.2322, 0.2253, 0.4171], ["Si", 0.9786, 0.4653, 0.4237], ["Si", 0.2673, 0.7671, 0.4179], ["Si", 0.4715, 0.971, 0.422], ["Si", 0.7631, 0.2688, 0.4224], ["Si", 0.5203, 0.5175, 0.417], ["Si", 0.7201, 0.7238, 0.4204], ["Si", 0.1223, 0.372, 0.3789], ["Si", 0.3772, 0.119, 0.3784], ["Si", 0.1264, 0.8757, 0.3773], ["Si", 0.3749, 0.6247, 0.3775], ["Si", 0.6276, 0.3736, 0.3778], ["Si", 0.8718, 0.1248, 0.3808], ["Si", 0.6204, 0.8717, 0.3798], ["Si", 0.8765, 0.6203, 0.383], ["Si", 0.9971, 0.2477, 0.3365], ["Si", 0.2505, 0.9994, 0.3352], ["Si", 0.9973, 0.7472, 0.3379], ["Si", 0.2479, 0.4985, 0.3368], ["Si", 0.5002, 0.2485, 0.3368], ["Si", 0.7482, 0.9986, 0.3379], ["Si", 0.4989, 0.7496, 0.3355], ["Si", 0.7531, 0.5012, 0.3367], ["Si", 0.125, 0.125, 0.2943], ["Si", 0.375, 0.375, 0.2943], ["Si", 0.125, 0.625, 0.2943], ["Si", 0.375, 0.875, 0.2943], ["Si", 0.625, 0.125, 0.2943], ["Si", 0.875, 0.375, 0.2943], ["Si", 0.625, 0.625, 0.2943], ["Si", 0.875, 0.875, 0.2943], ["Si", 0.0, 0.0, 0.2523], ["Si", 0.25, 0.25, 0.2523], ["Si", 0.0, 0.5, 0.2523], ["Si", 0.25, 0.75, 0.2523], ["Si", 0.5, 0.0, 0.2523], ["Si", 0.75, 0.25, 0.2523], ["Si", 0.5, 0.5, 0.2523], ["Si", 0.75, 0.75, 0.2523], ["Si", 0.125, 0.375, 0.2102], ["Si", 0.375, 0.125, 0.2102], ["Si", 0.125, 0.875, 0.2102], ["Si", 0.375, 0.625, 0.2102], ["Si", 0.625, 0.375, 0.2102], ["Si", 0.875, 0.125, 0.2102], ["Si", 0.625, 0.875, 0.2102], ["Si", 0.875, 0.625, 0.2102], ["Si", 0.0, 0.25, 0.1682], ["Si", 0.25, 0.0, 0.1682], ["Si", 0.0, 0.75, 0.1682], ["Si", 0.25, 0.5, 0.1682], ["Si", 0.5, 0.25, 0.1682], ["Si", 0.75, 0.0, 0.1682], ["Si", 0.5, 0.75, 0.1682], ["Si", 0.75, 0.5, 0.1682], ["Si", 0.125, 0.125, 0.1261], ["Si", 0.375, 0.375, 0.1261], ["Si", 0.125, 0.625, 0.1261], ["Si", 0.375, 0.875, 0.1261], ["Si", 0.625, 0.125, 0.1261], ["Si", 0.875, 0.375, 0.1261], ["Si", 0.625, 0.625, 0.1261], ["Si", 0.875, 0.875, 0.1261], ["Si", 0.9991, 0.9979, 0.0832], ["Si", 0.25, 0.2543, 0.0853], ["Si", 0.998, 0.4997, 0.085], ["Si", 0.2515, 0.7539, 0.0836], ["Si", 0.5035, 0.9957, 0.083], ["Si", 0.7473, 0.252, 0.083], ["Si", 0.498, 0.4996, 0.0837], ["Si", 0.7492, 0.7544, 0.0829], ["Si", 0.1283, 0.3822, 0.0431], ["Si", 0.3757, 0.1276, 0.0455], ["Si", 0.1311, 0.8804, 0.04], ["Si", 0.3781, 0.6299, 0.0417], ["Si", 0.6214, 0.3779, 0.0398], ["Si", 0.8704, 0.1222, 0.0415], ["Si", 0.631, 0.8785, 0.0363], ["Si", 0.8726, 0.6229, 0.0431], ["Si", 0.0187, 0.2336, 0.0069], ["Si", 0.2337, 0.0379, 0.0008], ["Si", 0.0171, 0.7321, 0.0048], ["Si", 0.2275, 0.5333, 0.0016], ["Si", 0.5101, 0.231, 0.0013], ["Si", 0.7285, 0.0352, 0.9923], ["Si", 0.5239, 0.7268, 0.9986], ["Si", 0.7303, 0.5211, 0.9992], ["O", 0.0081, 0.5161, 0.6938], ["O", 0.8725, 0.1624, 0.6031], ["O", 0.6481, 0.5785, 0.7534], ["O", 0.4605, 0.78, 0.9566], ["O", 0.9279, 0.5854, 0.6265], ["O", 0.3475, 0.2681, 0.6947], ["Si", 0.6113, 0.6511, 0.5927], ["O", 0.4218, 0.0649, 0.6608], ["O", 0.819, 0.2815, 0.9007], ["O", 0.3802, 0.6864, 0.8697], ["O", 0.9529, 0.9906, 0.8881], ["Zr", 0.6986, 0.4316, 0.7863], ["O", 0.6943, 0.2199, 0.4647], ["O", 0.2859, 0.74, 0.7388], ["O", 0.7929, 0.2905, 0.7557], ["O", 0.5042, 0.7638, 0.5894], ["O", 0.7865, 0.0341, 0.758], ["O", 0.7234, 0.9723, 0.8443], ["O", 0.5848, 0.0465, 0.5748], ["Zr", 0.6635, 0.1853, 0.7242], ["O", 0.1078, 0.7732, 0.6063], ["Zr", 0.5987, 0.6732, 0.6994], ["O", 0.768, 0.0136, 0.9426], ["O", 0.3875, 0.2026, 0.8443], ["O", 0.4874, 0.8207, 0.6741], ["O", 0.8368, 0.1354, 0.6927], ["O", 0.0387, 0.3157, 0.7978], ["O", 0.4293, 0.5676, 0.7056], ["O", 0.7903, 0.4633, 0.9569], ["O", 0.9574, 0.2868, 0.9651], ["Si", 0.535, 0.1596, 0.841], ["O", 0.0494, 0.6641, 0.7657], ["Zr", 0.414, 0.4145, 0.5724], ["O", 0.5, 0.8117, 0.7612], ["Zr", 0.5049, 0.9393, 0.6199], ["Si", 0.0156, 0.0158, 0.843], ["O", 0.2992, 0.5316, 0.6], ["Zr", 0.7815, 0.0165, 0.5882], ["O", 0.565, 0.0291, 0.7323], ["O", 0.2765, 0.4858, 0.9566], ["Zr", 0.1362, 0.9335, 0.643], ["Zr", 0.1176, 0.5256, 0.6262], ["O", 0.2217, 0.2667, 0.8994], ["O", 0.2677, 0.718, 0.5353], ["Zr", 0.9308, 0.1707, 0.7657], ["O", 0.8994, 0.8913, 0.5646], ["Zr", 0.0495, 0.4588, 0.7532], ["O", 0.2119, 0.9255, 0.6984], ["Zr", 0.1989, 0.2854, 0.8293], ["O", 0.3094, 0.0418, 0.7583], ["Zr", 0.3934, 0.4034, 0.746], ["O", 0.6181, 0.1346, 0.9872], ["Zr", 0.9561, 0.2385, 0.6516], ["O", 0.8349, 0.3797, 0.6611], ["O", 0.4372, 0.257, 0.9576], ["O", 0.4733, 0.2839, 0.5192], ["Zr", 0.3696, 0.1474, 0.9153], ["O", 0.9946, 0.4535, 0.9112], ["O", 0.5106, 0.037, 0.8122], ["O", 0.4625, 0.4505, 0.4577], ["O", 0.5838, 0.2379, 0.6722], ["O", 0.3014, 0.0286, 0.9556], ["O", 0.8763, 0.5075, 0.7714], ["Zr", 0.4112, 0.9212, 0.7198], ["O", 0.2001, 0.6976, 0.4554], ["Si", 0.8852, 0.3734, 0.9326], ["O", 0.1195, 0.1188, 0.6588], ["Zr", 0.8574, 0.6867, 0.7491], ["Zr", 0.1932, 0.1494, 0.7172], ["O", 0.3822, 0.9653, 0.8808], ["O", 0.9445, 0.7934, 0.9658], ["O", 0.675, 0.7791, 0.906], ["Zr", 0.8257, 0.9449, 0.6925], ["O", 0.1218, 0.1346, 0.9913], ["O", 0.6142, 0.6182, 0.6414], ["Zr", 0.4076, 0.6961, 0.8078], ["O", 0.5626, 0.7781, 0.8343], ["O", 0.0334, 0.8995, 0.8131], ["O", 0.9789, 0.9672, 0.4618], ["O", 0.5647, 0.1309, 0.8902], ["Zr", 0.3207, 0.0024, 0.8216], ["O", 0.303, 0.4444, 0.5194], ["Zr", 0.6027, 0.1266, 0.5068], ["O", 0.6998, 0.5141, 0.8406], ["Zr", 0.3, 0.7283, 0.5911], ["O", 0.745, 0.6924, 0.5755], ["O", 0.9184, 0.1226, 0.8278], ["O", 0.0848, 0.3546, 0.629], ["O", 0.7582, 0.0276, 0.5214], ["O", 0.5508, 0.531, 0.5696], ["O", 0.0453, 0.2759, 0.7196], ["Si", 0.8777, 0.5182, 0.6683], ["O", 0.4158, 0.2793, 0.6145], ["Si", 0.3826, 0.3614, 0.4867], ["O", 0.3099, 0.9089, 0.6111], ["O", 0.5181, 0.0262, 0.4672], ["Si", 0.4421, 0.216, 0.6589], ["O", 0.7801, 0.7698, 0.7974], ["O", 0.6278, 0.6233, 0.9846], ["O", 0.6938, 0.9465, 0.6406], ["Zr", 0.7676, 0.1168, 0.8789], ["O", 0.8689, 0.3678, 0.436], ["O", 0.6553, 0.2342, 0.8274], ["Zr", 0.1137, 0.8397, 0.7598], ["O", 0.1289, 0.1264, 0.4325], ["O", 0.7624, 0.7917, 0.4632], ["O", 0.2028, 0.4552, 0.848], ["Si", 0.2882, 0.6232, 0.7075], ["Zr", 0.1737, 0.4424, 0.9085], ["O", 0.2721, 0.8345, 0.8087], ["O", 0.7147, 0.8149, 0.7216], ["O", 0.0651, 0.0511, 0.7492], ["Zr", 0.6563, 0.9181, 0.7864], ["Zr", 0.9394, 0.7088, 0.577], ["O", 0.6194, 0.6189, 0.4342], ["O", 0.0709, 0.5663, 0.5657], ["O", 0.2267, 0.65, 0.6635], ["O", 0.2241, 0.5048, 0.7309], ["O", 0.1182, 0.6312, 0.9876], ["Zr", 0.4819, 0.8106, 0.8967], ["O", 0.8926, 0.7248, 0.8761], ["O", 0.4146, 0.5189, 0.7927], ["O", 0.2972, 0.2722, 0.46], ["O", 0.7917, 0.6128, 0.6931], ["O", 0.9475, 0.9344, 0.6464], ["Zr", 0.1354, 0.611, 0.505], ["Zr", 0.8548, 0.848, 0.9175], ["O", 0.2669, 0.2874, 0.7708], ["O", 0.9809, 0.7265, 0.5148], ["O", 0.1543, 0.0872, 0.8415], ["O", 0.0443, 0.4987, 0.4671], ["Zr", 0.7312, 0.6881, 0.8519], ["Zr", 0.8724, 0.8825, 0.4993], ["O", 0.5595, 0.3249, 0.7536], ["O", 0.9552, 0.8362, 0.7239], ["O", 0.3681, 0.8687, 0.4348]]}, "definitions": "The barrier for holes is the channel's valence edge less the insulator's, and that for electrons is the insulator's conduction edge less the channel's. By our own rule, the glass's valence edge passes over one filled level for every 20 anions, which in oxides usually puts it 0.2 to 0.7 eV under the highest, and with nitrogen can put it further. Its conduction edge passes over up to as many empty levels that are spread over fewer than ten atoms.", "run_times": ["r²SCAN and HSE06 on the channel's crystal in our DFT code (8 atoms): 26 s on 16 vCPUs (Intel Xeon).", "melt, quench and vibrations of the glass with PET-MAD, 6 runs (105 atoms): 1,976 to 2,163 s each on 4 vCPUs (AMD EPYC).", "r²SCAN relaxation of the glass in our DFT code, 6 runs (105 atoms): 172 to 545 s each on 16 vCPUs (AMD EPYC, Intel Xeon).", "levels of the glass in our DFT code, once with HSE06 and twice with dielectric-dependent PBE0, 6 runs (105 atoms): 219 to 463 s each on 16 vCPUs (AMD EPYC, Intel Xeon).", "melt and quench of the insulator on the channel with PET-MAD, 10 runs (224 atoms): 562 to 1,239 s each on 16 vCPUs (AMD EPYC, Intel Xeon).", "r²SCAN relaxation of the stack in our DFT code, 10 runs (224 atoms): 140 to 403 s each on 16 vCPUs (AMD EPYC, Intel Xeon)."]}